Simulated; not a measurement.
{"formula": "LaBS3", "space_group": "P2_1/m", "property": "band gap under pressure", "method": {"name": "r²SCAN, from cells of slightly less and more volume with the shape and atoms relaxed, at 0 K", "program": "dft", "known_error": "In our tests of r²SCAN on nine mostly stiff crystals without moments, the gap's dE/d ln V was on average 1.0 eV from the measured one and its dE/dP 7 meV per GPa, though a soft crystal's error per GPa can be many times that."}, "notes": ["The remaining notes are on the crystal's structure and ground state.", "The gap in r²SCAN is typically 20 to 30% too narrow, by our tests."], "caution": "The crystal's structure or ground state is in some doubt; see the notes after the results.", "values": {"gap_slope_with_pressure_meV_per_GPa": -76.2, "gap_slope_with_log_volume_eV": 3.2, "least_direct_gap_slope_with_log_volume_eV": 3.19, "hydrostatic_bulk_modulus_GPa": 42.0}, "structure": {"cell": {"a": 5.377, "b": 6.184, "c": 7.007, "beta": 109.31}, "sites": [["La", "2e", 0.1521, 0.25, 0.2939], ["B", "2e", 0.2138, 0.25, 0.7609], ["S", "2e", 0.9316, 0.25, 0.8481], ["S", "4f", 0.3188, 0.505, 0.6889]], "relaxed_in": "r²SCAN", "starting_structure": "a calculated one from the Alexandria database"}, "ground_state": {"method": "r²SCAN", "program": "dft", "energy_above_hull_meV_per_atom": 66, "band_gap_eV": 1.7, "magnetic_order": "none"}, "notes_on_the_results": {"notes": ["With 2% less and more volume (steps of 0.02 in ln V), and the shape and atoms relaxed, the pressure changes by +0.89 and −0.79 GPa, which is a bulk modulus of 42.0 GPa. Each 1% of volume changes a by 0.25%, b by 0.16% and c by 0.44%, and the angles too.", "The r²SCAN gap changes by −65 meV when squeezed and by +63 meV when stretched, so dE/d ln V is 3.20 eV and dE/dP is −76.2 meV per GPa.", "The least direct gap changes by −65 meV when squeezed and by +63 meV when stretched, so its dE/d ln V is 3.19 eV and its dE/dP is −75.9 meV per GPa.", "The remaining notes are on the crystal's structure and ground state.", "The crystal lies 66 meV per atom above another structure of this formula, one built by analogy with a form of PrBS₃, in space group Pna2_1."]}, "run_times": {"this_property": ["r²SCAN relaxation in a fixed cell, 7 runs (10 atoms, 180 k-points): from 8 s (2 steps) to 32 s (5 steps) on 16 vCPUs, summing to 1.8 min.", "r²SCAN single point with band energies, 3 runs (10 atoms, 48 k-points): from 14 s (bands at 73 k-points) to 19 s (bands at 53 k-points) on 4 vCPUs (Intel Xeon), summing to 47 s.", "Together these used 32 vCPU-minutes."]}}